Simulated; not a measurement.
{"formula": "ZrNiRuGa", "space_group": "F-43m", "property": "orbital make-up of the electronic states", "method": {"name": "r²SCAN, with Löwdin's projections of the states", "program": "our DFT code", "known_error": "In our tests on 61 crystals, our DFT code and VASP agreed within 0.05 eV on a centre and 1 point on a share nine times in ten, but another choice of orbitals often changes a share by 10 to 60% of itself, and typically moves a centre by 0.1 eV, or by 0.3 for an early metal's d and 0.7 for a metal's p."}, "notes": ["Our DFT code projects the states on free atoms' orbitals, made orthogonal by Löwdin's method, and our own script averages over energy, so counts and shares are approximate.", "A shell's centre is the mean energy of the middle 80% of its filled states, over all its element's atoms, and its marks are the means around their 10% and 90% points. Its count includes its share of the bonds, so a formally empty shell has one too.", "Energies are from the Fermi level, and states are counted down to −12 eV, or −17 for Zr 4d, Ga 4s and Ga 4p. A shell may have gaps between its marks, so its centre is a mean and needn't be a level. Weight in a distant band can pull a mark far out, and the centre too.", "Densities of states are of both spins, and are converged to about 5%, except beside narrow peaks and in dips. Those at the Fermi level are averaged over about 0.1 eV, so beside a steep edge they take in its tail.", "The rest of the states lies in shells that aren't named, such as most elements' outer s, or in no orbital, as between the atoms. Most metals' empty p shells aren't projected on, so their neighbours' counts and shares take in part of that weight."], "caution": "The crystal's structure or ground state is in some doubt; see the notes after the results.", "structure": {"cell": {"a": 6.188}, "sites": [["Zr", "4a", 0, 0, 0], ["Ni", "4c", 0.25, 0.25, 0.25], ["Ru", "4d", 0.75, 0.75, 0.75], ["Ga", "4b", 0.5, 0.5, 0.5]], "relaxed_in": "r²SCAN", "starting_structure": "a calculated one from the Open Quantum Materials Database"}, "values": {"filled_shells": {"Zr 4d": {"electrons_per_atom": 3.0, "centre_eV": -3.05, "lower_mark_eV": -5.9, "upper_mark_eV": -0.9}, "Ni 3d": {"electrons_per_atom": 8.8, "centre_eV": -2.56, "lower_mark_eV": -3.7, "upper_mark_eV": -1.4}, "Ru 4d": {"electrons_per_atom": 7.5, "centre_eV": -2.53, "lower_mark_eV": -4.6, "upper_mark_eV": -1.2}, "Ga 4s": {"electrons_per_atom": 1.1, "centre_eV": -7.55, "lower_mark_eV": -8.7, "upper_mark_eV": -2.8}, "Ga 4p": {"electrons_per_atom": 2.4, "centre_eV": -3.64, "lower_mark_eV": -5.5, "upper_mark_eV": -1.0}}, "states_at_the_fermi_level_per_eV_per_atom": 0.57, "mean_states_per_eV_per_atom_in_ranges_from_the_fermi_level": {"−1.5 to 0 eV": 0.55, "−0.3 to 0 eV": 0.38, "0 to 0.3 eV": 0.76, "0 to 1.5 eV": 0.52}, "shares_at_the_fermi_level_percent": {"Ni 3d": 34, "Ru 4d": 25, "Zr 4d": 21, "Ga 4p": 13, "Ga 4s": 1, "the rest": 7}, "states_at_the_fermi_level_per_eV_per_atom_of_its_element": {"Zr 4d": 0.49, "Ni 3d": 0.77, "Ru 4d": 0.57, "Ga 4s": 0.02, "Ga 4p": 0.29}}, "ground_state": {"method": "r²SCAN", "program": "our DFT code", "energy_above_hull_meV_per_atom": 78, "magnetic_order": "ferromagnetic"}, "notes_on_the_results": {"notes": ["Within 1.5 eV of the Fermi level the density of states, per eV and atom and averaged over about 0.1 eV, is highest (1.24) at the lower end of that range. Within 1.5 eV of the Fermi level it is lowest (0.088) at +1.25 eV.", "The remaining notes are on the crystal's structure and ground state.", "DFT often gives a metal weak moments that the real one lacks, so this one's may not be real."]}, "run_times": {"this_property": ["Our DFT code, r²SCAN single point with density of states (4 atoms, 10×10×10 k-mesh, 18×18×18 k-mesh for the density of states, spin-polarised): 48 s on 4 vCPUs (AMD EPYC)."]}}